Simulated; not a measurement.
{"formula": "Ge3S2Cl2", "space_group": "C2/m", "property": "spin–orbit splittings at the band edges", "method": {"name": "r²SCAN with spin–orbit coupling", "program": "dft", "known_error": "In our tests on 11 semiconductors with no atom heavier than tellurium, r²SCAN's split-off energies were typically 5% under the measured ones (in Carrier and Wei, arXiv:cond-mat/0403409), while its gaps are usually too narrow, and its spin splittings have had only one test against measurement (Sakano et al., arXiv:1205.3005)."}, "notes": ["The bands, and so the gap, were made self-consistent with spin–orbit coupling, with no atom moved.", "The crystal has an inversion, which with time reversal keeps every level twofold, so no band's spins are split.", "Coordinates of k are in the reciprocal axes of the conventional cell."], "caution": "The crystal's structure or ground state is in some doubt; see the notes after the results.", "structure": {"cell": {"a": 15.208, "b": 3.696, "c": 5.822, "beta": 103.28}, "sites": [["Ge", "2a", 0, 0, 0], ["Ge", "4i", 0.2544, 0, 0.2605], ["S", "4i", 0.1584, 0, 0.8545], ["Cl", "4i", 0.4223, 0, 0.6994]], "relaxed_in": "r²SCAN+rVV10", "starting_structure": "a calculated one from the Alexandria database"}, "values": {"r²SCAN_gap_without_the_coupling_eV": 1.08, "r²SCAN_gap_with_the_coupling_eV": 1.07, "valence_top_at": "near k = (0.89, 0.14, −0.16)", "conduction_bottom_at": "zone-boundary point k = (0, 0, 0.5)", "valence_spin_splitting_meV": 0, "valence_spin_splitting_coefficient_α_eV_Å": 0, "conduction_spin_splitting_meV": 0, "conduction_spin_splitting_coefficient_α_eV_Å": 0}, "ground_state": {"method": "r²SCAN+rVV10", "program": "dft", "energy_above_hull_meV_per_atom": 75, "magnetic_order": "none"}, "notes_on_the_results": {"notes": ["Without the coupling, neither edge is a threefold level that lies clear of the other bands, so no split-off energy is given.", "The remaining notes are on the crystal's structure and ground state.", "At its size, the gap in r²SCAN+rVV10 is typically 20 to 40% too narrow, by our tests, and can be under half the real one."]}, "run_times": {"this_property": ["r²SCAN single point, 2 runs (7 atoms): 10 s (72 k-points) and 10 s (240 k-points) on 4 vCPUs.", "r²SCAN single point with band energies, 3 runs (7 atoms, 72 k-points): from 7 s (bands at 11 k-points) to 14 s (bands at 116 k-points) on 4 vCPUs (Intel Xeon), summing to 33 s.", "r²SCAN+SOC single point with band energies (7 atoms, 72 k-points, with a search for the band edges over many further k-points): 9 s on 16 vCPUs (Intel Xeon).", "Together these used 5.9 vCPU-minutes."]}}